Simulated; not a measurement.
{"formula": "Pd9Sb2Te", "space_group": "P4/mmm", "property": "orbital make-up of the electronic states", "method": {"name": "r²SCAN, with Löwdin's projections of the states", "program": "our DFT code", "known_error": "In our tests on 61 crystals, our DFT code and VASP agreed within 0.05 eV on a centre and 1 point on a share nine times in ten, but another choice of orbitals often changes a share by 10 to 60% of itself, and typically moves a centre by 0.1 eV, or by 0.3 for an early metal's d and 0.7 for a metal's p."}, "notes": ["Our DFT code projects the states on free atoms' orbitals, made orthogonal by Löwdin's method, and our own script averages over energy, so counts and shares are approximate.", "A shell's centre is the mean energy of the middle 80% of its filled states, over all its element's atoms, and its marks are the means around their 10% and 90% points. Its count includes its share of the bonds, so a formally empty shell has one too.", "Energies are from the Fermi level, and states are counted down to −12 eV, or −17 for Sb 5s, Sb 5p, Te 5s and Te 5p. A shell may have gaps between its marks, so its centre is a mean and needn't be a level. Weight in a distant band can pull a mark far out, and the centre too.", "Densities of states are of both spins, and are converged to about 5%, except beside narrow peaks and in dips. Those at the Fermi level are averaged over about 0.1 eV, so beside a steep edge they take in its tail.", "The rest of the states lies in shells that aren't named, such as most elements' outer s, or in no orbital, as between the atoms. Most metals' empty p shells aren't projected on, so their neighbours' counts and shares take in part of that weight.", "These states are calculated without spin–orbit coupling, which would split Sb 5p and Te 5p."], "structure": {"cell": {"a": 4.022, "c": 12.254}, "sites": [["Pd", "1a", 0, 0, 0], ["Pd", "2e", 0, 0.5, 0.5], ["Pd", "2g", 0, 0, 0.3392], ["Pd", "4i", 0, 0.5, 0.1759], ["Sb", "2h", 0.5, 0.5, 0.3313], ["Te", "1c", 0.5, 0.5, 0]], "relaxed_in": "r²SCAN", "starting_structure": "a calculated one from the Alexandria database"}, "values": {"filled_shells": {"Pd 4d": {"electrons_per_atom": 9.4, "centre_eV": -2.89, "lower_mark_eV": -5.0, "upper_mark_eV": -1.1}, "Sb 5s": {"electrons_per_atom": 1.6, "centre_eV": -10.12, "lower_mark_eV": -11.6, "upper_mark_eV": -2.0}, "Sb 5p": {"electrons_per_atom": 3.0, "centre_eV": -5.05, "lower_mark_eV": -6.6, "upper_mark_eV": -1.7}, "Te 5s": {"electrons_per_atom": 1.8, "centre_eV": -12.2, "lower_mark_eV": -13.2, "upper_mark_eV": -4.1}, "Te 5p": {"electrons_per_atom": 4.0, "centre_eV": -4.73, "lower_mark_eV": -6.6, "upper_mark_eV": -0.5}}, "states_at_the_fermi_level_per_eV_per_atom": 0.71, "mean_states_per_eV_per_atom_in_ranges_from_the_fermi_level": {"−1.5 to 0 eV": 0.8, "−0.3 to 0 eV": 0.66, "0 to 0.3 eV": 0.66, "0 to 1.5 eV": 0.44}, "shares_at_the_fermi_level_percent": {"Pd 4d": 58, "Te 5p": 15, "Sb 5p": 14, "Sb 5s": 2, "Te 5s": 1, "the rest": 11}, "states_at_the_fermi_level_per_eV_per_atom_of_its_element": {"Pd 4d": 0.55, "Sb 5s": 0.064, "Sb 5p": 0.6, "Te 5s": 0.049, "Te 5p": 1.28}}, "ground_state": {"method": "r²SCAN", "program": "our DFT code", "energy_above_hull_meV_per_atom": 90, "magnetic_order": "none"}, "notes_on_the_results": {"notes": ["Within 1.5 eV of the Fermi level the density of states, per eV and atom and averaged over about 0.1 eV, is highest (1.73) at the lower end of that range. Within 1.5 eV of the Fermi level it is lowest (0.29) at the upper end of that range."]}, "run_times": {"this_property": ["Our DFT code, r²SCAN single point with density of states (12 atoms, 243 k-points, 1,536-point k-mesh for the density of states): 12 s on 16 vCPUs (AMD EPYC)."]}}